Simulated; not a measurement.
{"formula": "LaMnN2", "space_group": "Pmmn", "property": "magnetic ground state among collinear orders", "method": {"name": "r²SCAN", "program": "dft", "known_error": "On insulators without a U in our tests, it told rightly whether a magnet has a net moment or is an antiferromagnet in 124 of 135, missed measured ordered moments by 0.4 μB on average, and gave an order to 9 of 22 that really have none. Its competing phases and elements may have used one too. Put on one zero, their energies agreed within 0.13 meV per atom in nine of ten, but about one magnetic run in fifty ended in another state."}, "notes": ["The moments are spins alone, and a site's is that within a sphere whose radius is about 0.4 of its atom's shortest bond."], "caution": "Some of these results are doubtful; see the notes after them.", "structure": {"origin_choice": 2, "cell": {"a": 3.547, "b": 3.896, "c": 7.774}, "sites": [["La", "2a", 0.25, 0.25, 0.1693], ["Mn", "2a", 0.25, 0.25, 0.5868], ["N", "2a", 0.25, 0.25, 0.8485], ["N", "2b", 0.25, 0.75, 0.5649]], "relaxed_in": "r²SCAN", "starting_structure": "a calculated one, made by putting other elements into a structure from the Materials Project or the Crystallography Open Database and relaxing it with the learned potential PET-OMat"}, "values": {"magnetic_order": "antiferromagnetic", "kind_of_order_is_decided_in_this_method": true, "net_moment_μB_per_formula_unit": 0.0, "site_moments_μB": {"Mn": [2.93, -2.93]}, "list_of_orders": [{"order": "the ground state's order (spins opposed in half of the Mn–Mn pairs at 3.01 Å, all at 3.61 Å and all at 3.95 Å)", "energy_meV_per_magnetic_atom": -148}, {"order": "spins opposed in half of the Mn–Mn pairs at 3.01 Å, all at 3.61 Å and half at 3.95 Å", "energy_meV_per_magnetic_atom": -138}, {"order": "spins opposed in 3/4 of the Mn–Mn pairs at 3.01 Å, half at 3.61 Å and half at 3.95 Å", "energy_meV_per_magnetic_atom": -128}, {"order": "spins opposed in half of the Mn–Mn pairs at 3.01 Å, all at 3.61 Å and none at 3.95 Å", "energy_meV_per_magnetic_atom": -127}, {"order": "parallel spins", "energy_meV_per_magnetic_atom": 0}]}, "ground_state": {"method": "r²SCAN", "program": "dft", "energy_above_hull_meV_per_atom": 0}, "notes_on_the_results": {"notes": ["By their coarse meshes of k-points, the list's energies can be several meV off.", "Spins are opposed in half of the Mn–Mn pairs at 2.96 Å and in all at 3.55 Å. The spins form alternating (110) layers, 2.6 Å apart. The pairs that N bridges at over 140° are Mn–N–Mn at 3.90 Å (170°), all opposed.", "This is the lowest state found from 11 collinear starts. The list's distances and energies, per Mn, are from rougher runs with fewer k-points, on the structure relaxed from parallel spins. With the two compared states relaxed and with the full k-points, this state lies 193 meV per Mn below parallel spins. The list leaves out further states, from −120 up. In the list, the state at 0 is a metal.", "Without a U, the gap in r²SCAN of a compound with moments on an open d shell can be several times too narrow."]}}